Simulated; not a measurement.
{"formula": "Sc2Zn16In", "space_group": "R3m", "property": "Bader charges", "method": {"name": "r²SCAN, with Bader's analysis of the density", "program": "our DFT code", "known_error": "In our tests on over 100 crystals, our DFT code's and VASP's mean charges of an element differed by 0.01 e in the median, and by about 0.3 e at most, in perchlorates, where our DFT code's match a calculation with all the electrons."}, "notes": ["Sites are numbered by element in the order of the structure's list, and are given only where an element's atoms differ by 0.05 e or more.", "A Bader charge is not an oxidation state: in a salt it's usually smaller, and in an alloy it also counts how the atoms share the space.", "Our own script averages the atoms' charges, and gives any maximum of the density on a bond between two like atoms of a non-metal or metalloid to those atoms.", "Electrons between the atoms, as in an electride, count as an atom's unless the density has a maximum there."], "structure": {"cell": {"a": 8.86, "c": 12.879}, "sites": [["Sc", "3a", 0, 0, 0], ["Sc", "3a", 0, 0, 0.3244], ["Zn", "3a", 0, 0, 0.5515], ["Zn", "9b", 0.1611, 0.8389, 0.4919], ["Zn", "9b", 0.1621, 0.8379, 0.1471], ["Zn", "9b", 0.177, 0.823, 0.838], ["Zn", "18c", 0.0008, 0.3105, 0.6586], ["In", "3a", 0, 0, 0.7599]], "relaxed_in": "r²SCAN", "starting_structure": "a calculated one from the Alexandria database"}, "values": {"mean_charges_e": {"Sc": 1.52, "Zn": -0.18, "In": -0.17}, "charges_of_unlike_sites_e": {"Zn1": -0.14, "Zn2": -0.14, "Zn3": -0.2, "Zn4": -0.2, "Zn5": -0.18}, "mean_basin_volumes_Å3": {"Sc": 12.9, "Zn": 15.3, "In": 20.8}}, "ground_state": {"method": "r²SCAN", "program": "our DFT code", "energy_above_hull_meV_per_atom": 14, "magnetic_order": "none"}, "run_times": {"this_property": ["Our DFT code, r²SCAN single point with Bader charges (19 atoms, 400 k-points): 70 s on 16 vCPUs (Intel Xeon)."]}}